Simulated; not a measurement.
{"title": "The resistivity that dilute Si adds to Ag", "method": "Plane-wave PAW DFT in our DFT code, at 570 eV with a Fermi–Dirac smearing of 0.1 eV. In a small cell of 64 sites, r²SCAN relaxed each defect from one or more shaken starts with no symmetry, and the lowest end was searched for lower electronic and magnetic states in each functional but LAK, which is run without spin, and only where r²SCAN finds no moment. A moment that gains under 0.01 eV is dropped. That form, and up to two within 0.2 eV of it, were then relaxed with their symmetry held in a large cell of 216 sites at the crystal's own lattice, which chose between them. The resistivity is that of a lone defect in the infinite metal, to all orders in the large cell's self-consistent potential (on 4×4×4 k-points), and is averaged over its equivalent sites and orientations. One at.% is one defect for each 100 of the crystal's atoms. PBEsol, RPBE and LAK take the same structure, scaled to their own volume of the crystal. It's the cold, dilute limit, with no phonons, clusters or Kondo effect, and with no spin–orbit coupling unless that is named.", "our tests": "In our r²SCAN tests on about ten symmetric defects in six good metals, a denser mesh or a smearing of 0.04 eV changed the resistivity by at most 2%, and a cell of half the size by at most 4% (or 5% for one very weak scatterer). On 28 impurities' places, about twice as many fresh starts of the same kinds found nothing lower by more than about 0.01 eV, but other kinds of start often did. The functionals' spread is no bound on the error. Where H, B, C, N, O, F, P, S, Cl or Ar stands for a host atom, it was also searched from farther off that site. That found a lower form or pair at about one site in five, as their records say. Other guests had that search only in a few roomy hosts. About 600 of the searched sites also had a wider search in VASP, which led to a still lower form or pair at about 4% of them, so some of the rest probably have one too.", "lab check": "This method passed its lab check on elemental metals. The main method differed from the measured residual resistivities of 67 solutes and vacancies, in 12 elemental metals, by 30% on average, where our limit for passing is 35%. The 6 vacancies were off by a factor of 1.6 on average (5 too high), and the 12 solutes in cobalt by a factor of 1.6 on average (11 too low). The worst was a magnetic solute, too low by a factor of 4.9 in r²SCAN, but within a quarter in three other functionals. The main method differed from 6 less certain values, among them Ru's only two, by a factor of 2.3 on average. We found no measurement for Rh, Ir or a compound.", "host": {"formula": "Ag", "structure": "fcc", "space group": "Fm-3m (225)", "a, b and c in r²SCAN, Å": [4.105, 4.105, 4.105]}, "defects": [{"defect": "Si on the Ag site", "the added resistivity in the dilute limit, in µΩ·cm per at.%, as a mean over directions": {"r²SCAN": 5.49, "PBEsol": 4.96, "RPBE": 5.67, "LAK": 6.75}, "the methods' range, as % of their mean": 31, "that resistivity from the small cell, in r²SCAN": {"relaxed": 5.69, "with the host's atoms left on their sites": 5.59}, "the relaxed defect, in r²SCAN": {"nearest atoms' distances from it, Å (and those of their sites in the perfect crystal)": ["12 Ag at 2.88 (2.90)"], "largest move of a host atom, Å": 0.03, "swelling of the crystal at a fixed number of sites, Å³, from the stress": -2.5, "Bader charge, e": -0.01}, "search": {"starts": 1}}], "series": ["The resistivity of Si in place of an atom in conductors for wiring", "The resistivity of foreign atoms on the Ag site of Ag"], "structures, in r²SCAN": {"crystal": {"primitive vectors, Å": [[0.0, 2.0523, 2.0523], [2.0523, 0.0, 2.0523], [2.0523, 2.0523, 0.0]], "atoms, Å": ["Ag 0 0 0"], "supercell, in primitive vectors": [[6, 0, 0], [0, 6, 0], [0, 0, 6]]}, "Si on the Ag site": {"place in the crystal, Å": [0.0, 0.0, 0.0], "nearest atoms, from there": ["Si 0 0 0", "Ag 2.034 2.034 0", "Ag -2.034 -2.034 0", "Ag 2.034 0 2.034", "Ag 0 -2.034 2.034", "Ag -2.034 0 -2.034", "Ag 0 2.034 -2.034", "Ag 0 2.034 2.034", "Ag -2.034 0 2.034", "Ag -2.034 2.034 0", "Ag 0 -2.034 -2.034", "Ag 2.034 0 -2.034", "Ag 2.034 -2.034 0", "Ag 0 0 4.127", "Ag 0 4.127 0", "Ag -4.127 0 0", "Ag 4.127 0 0", "Ag 0 -4.127 0", "Ag 0 0 -4.127"]}}, "run_times": ["r²SCAN relaxation of the perfect crystal in our DFT code (1 atoms): 7 s on 8 vCPUs (AMD EPYC).", "r²SCAN relaxations from several starts, without symmetry, in our DFT code (64 atoms): 629 s on 16 vCPUs (Intel Xeon 6975P-C).", "r²SCAN search for lower electronic states in our DFT code (64 atoms): 318 s on 16 vCPUs (Intel Xeon).", "PBEsol stresses of the perfect crystal, for its volume, in our DFT code (1 atoms): 8 s on 8 vCPUs (AMD EPYC).", "PBEsol search for lower electronic states in our DFT code (64 atoms): 178 s on 16 vCPUs (AMD EPYC).", "RPBE stresses of the perfect crystal, for its volume, in our DFT code (1 atoms): 8 s on 8 vCPUs (AMD EPYC).", "RPBE search for lower electronic states in our DFT code (64 atoms): 396 s on 16 vCPUs (Intel Xeon).", "r²SCAN relaxation in our DFT code (216 atoms): 181 s on 16 vCPUs (Intel Xeon 6975P-C).", "r²SCAN residual resistivity in our DFT code, in which at least one calculation stopped for want of memory: 617 s on 16 vCPUs (Intel Xeon).", "r²SCAN residual resistivity in our DFT code (216 atoms): 25 s on one H100.", "PBEsol residual resistivity in our DFT code (216 atoms): 472 s on 16 vCPUs (Intel Xeon 6975P-C).", "RPBE residual resistivity in our DFT code (216 atoms): 276 s on 16 vCPUs (AMD EPYC 9R45).", "LAK stresses of the perfect crystal, for its volume, in our DFT code (1 atoms): 7 s on 8 vCPUs (AMD EPYC).", "LAK residual resistivity in our DFT code, in which at least one calculation stopped for want of memory: 849 s on 16 vCPUs (AMD EPYC 9755).", "LAK residual resistivity in our DFT code (216 atoms): 28 s on one H100.", "r²SCAN residual resistivity in our DFT code, 2 runs (64 atoms): 44 to 50 s each on 16 vCPUs (Intel Xeon 6975P-C).", "r²SCAN single point on the perfect supercell in our DFT code, 2 runs (64 to 216 atoms): 25 to 53 s each on 16 vCPUs (AMD EPYC, Intel Xeon).", "PBEsol single point on the perfect supercell in our DFT code (216 atoms): 50 s on 16 vCPUs (AMD EPYC).", "RPBE single point on the perfect supercell in our DFT code (216 atoms): 50 s on 16 vCPUs (AMD EPYC).", "r²SCAN stresses of the perfect crystal, for its volume, in our DFT code (1 atoms): 6 s on 8 vCPUs (AMD EPYC)."]}